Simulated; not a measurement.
{"formula": "YFe6In6", "space_group": "Immm", "property": "electric field gradients and quadrupole couplings", "method": {"name": "r²SCAN", "program": "dft", "known_error": "In our tests on 74 crystals, none a known magnet or with a U, 83 quadrupole couplings lay typically 10% from the measured ones, but small ones can be far off, and in four salts with nearly degenerate d orbitals Fe's Mössbauer splittings were mostly 1.6 to 3 times too large."}, "notes": ["The gradients are for atoms at rest. Vzz is the tensor's principal value of largest size. A coupling is the size of eQVzz/h, for the isotope's tabulated quadrupole moment Q (Stone, IAEA, INDC(NDS)-0833, 2021). A site's number counts its element's sites in the structure's order.", "Spin–orbit coupling is left out, which can move the gradients at and beside In. In our tests it moved some heavy elements' by next to nothing, and Bi's in Bi₂Se₃ by over half.", "The gradients are those of the magnetic state, whose order, uneven filling of the orbitals or slight distortion can give a site a gradient or an asymmetry that the structure's symmetry forbids. Where it makes a site's atoms differ, the largest is given. An NQR line leaves out the hyperfine field of that order, which would split it.", "The remaining notes are on the crystal's structure and ground state.", "r²SCAN puts the magnetic metals Cr, Fe and Co too low in energy beside many of their compounds, so one that has been made can seem unstable, most of all where that element is among its competing phases.", "r²SCAN can give a metal moments that are too large, or that the real one lacks, and can choose the wrong order."], "caution": "Some of these results are doubtful; see the notes after them.", "values": {"sites": {"Y": {"Vzz_1e21_V_per_m2": -1.57, "asymmetry": 0.44}, "Fe1": {"Vzz_1e21_V_per_m2": -6.06, "asymmetry": 0.86}, "Fe2": {"Vzz_1e21_V_per_m2": -5.83, "asymmetry": 0.82}, "In1": {"Vzz_1e21_V_per_m2": -14.9, "asymmetry": 0.98, "isotope": "115In", "quadrupole_coupling_size_MHz": 278, "highest_NQR_line_MHz": 42.5}, "In2": {"Vzz_1e21_V_per_m2": -15.1, "asymmetry": 0.86, "Vzz_axis": "along c", "isotope": "115In", "quadrupole_coupling_size_MHz": 282, "highest_NQR_line_MHz": 44.1}, "In3": {"Vzz_1e21_V_per_m2": 11.6, "asymmetry": 0.25, "Vzz_axis": "along c (towards a neighbouring Y)", "isotope": "115In", "quadrupole_coupling_size_MHz": 217, "highest_NQR_line_MHz": 35.9}}}, "structure": {"cell": {"a": 5.318, "b": 9.188, "c": 9.356}, "sites": [["Y", "2a", 0, 0, 0], ["Fe", "4j", 0.5, 0, 0.2402], ["Fe", "8k", 0.25, 0.25, 0.25], ["In", "4g", 0, 0.3422, 0], ["In", "4h", 0, 0.3194, 0.5], ["In", "4i", 0, 0, 0.3281]], "relaxed_in": "r²SCAN", "starting_structure": "a calculated one from the Open Quantum Materials Database"}, "ground_state": {"method": "r²SCAN", "program": "dft", "energy_above_hull_meV_per_atom": 100, "magnetic_order": "ferromagnetic"}, "notes_on_the_results": {"notes": ["By Löwdin's projections, In1's p orbital along the axis of Vzz holds 1.00 electrons, and the two across it 0.71 each on average; In2's p orbital along the axis of Vzz holds 1.02 electrons, and the two across it 0.77 each on average; In3's p orbital along the axis of Vzz holds 0.72 electrons, and the two across it 0.86 each on average. These counts move charge from anions to cations, so they compare only between sites with like neighbours, and to about 0.03 electron. In our tests such counts followed large changes of a gradient, but not always those of about 10%.", "At Y, Fe1 and Fe2, a coarser mesh of k-points may change the gradient by up to a quarter, or by 0.04 × 10²¹ V/m² where it is small.", "Where the asymmetry is near 1, Vzz's sign and axis say little."]}, "run_times": {"this_property": ["r²SCAN single point with electric field gradients, 2 runs (13 atoms, spin-polarised): 49 s (384 k-points) and 2.2 min (864 k-points) on 16 vCPUs.", "r²SCAN single point (13 atoms, 384 k-points, spin-polarised): 54 s on 16 vCPUs (Intel Xeon).", "Together these used 62 vCPU-minutes."]}}